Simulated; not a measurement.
{"series": "Ions by the loss of CO from CoBr(CO)ₙ, in the gas", "what_changes": "the number of CO ligands, n", "about": "These values are gathered from the members' own records, and the series may have further members that aren't given here. A pair of members is compared in the methods that have both. The methods disagree on it if two put it in opposite orders, each by more than any stated margin, and it's otherwise too close to tell if one is within that margin. Signs are counted likewise. A percentage is null where the mean size is within the margin. Agreement between methods doesn't show that they're right.", "quantities": [{"quantity": "the threshold at 0 K of dissociative ionisation, in eV", "methods_and_checks": ["A threshold is the least energy that an electron has to bring for the parts at rest, with no barrier or resonance calculated, and a negative one means that the step gives out energy. Single points in PySCF, in a triple-zeta basis with diffuse functions (quadruple zeta for CCSD(T)), on ωB97X-D3(BJ) structures, with a shared spin–orbit shift and, unless the value is vertical, zero-point energy. A member may never have been made. Each ion has the lowest form that any start reached. Other isomers weren't searched for, and may lie lower. The check that follows covers only the members that are marked as within it. On 16 measured thresholds of dissociative ionisation (of halomethanes, three hydrides and three carbonyls), ωB97M-V is off by a mean of 0.25 eV (2.1%), which passes the limit of 3% that was set beforehand, as do its trends."], "members": [{"member": "e⁻ + CoBr(CO) → CoBr⁺ + CO + 2 e⁻", "note": "In r²SCAN-D4, CoBr⁺ slid away from the electronic state that it started in.", "ωB97M-V": 10.17, "PBE0-D3(BJ)": 10.36, "r²SCAN-D4": 10.75, "B2GP-PLYP-D3(BJ)": 10.77, "CCSD(T)": 10.43}, {"member": "e⁻ + CoBr(CO)2 → CoBr(CO)⁺ + CO + 2 e⁻", "note": "CCSD(T) is unsure, since its triples move it by 0.70 eV for this value.", "ωB97M-V": 9.53, "PBE0-D3(BJ)": 9.76, "r²SCAN-D4": 10.31, "B2GP-PLYP-D3(BJ)": 10.14, "CCSD(T)": 9.78}, {"member": "e⁻ + CoBr(CO)3 → CoBr(CO)2⁺ + CO + 2 e⁻", "note": "The methods disagree on the spin of CoBr(CO)3: the singlet is lower in B2GP-PLYP-D3(BJ), by up to 0.13 eV. The relaxed CoBr(CO)3 is taken as the triplet in every method. ωB97M-V is 0.44 eV from CCSD(T) for this value, so the main value is unsure. Its own record has more doubts.", "ωB97M-V": 9.26, "PBE0-D3(BJ)": 9.58, "r²SCAN-D4": 10.23, "B2GP-PLYP-D3(BJ)": 10.08, "CCSD(T)": 9.71}], "agreement": {"margin": 0.05, "all methods": {"on_each_member's_sign": {"agree": 3, "disagree": 0}, "on_each_pair's_order": {"agree": 3, "disagree": 0}}, "PBE0-D3(BJ) against ωB97M-V": {"on_each_member's_sign": {"agree": 3, "disagree": 0}, "on_each_pair's_order": {"agree": 3, "disagree": 0}, "mean_difference": 0.247, "mean_absolute_difference_as_percent_of_the_mean_size": 2.6, "mean_absolute_difference_in_changes_between_members_as_percent_of_their_mean_size": 14.3}, "r²SCAN-D4 against ωB97M-V": {"on_each_member's_sign": {"agree": 3, "disagree": 0}, "on_each_pair's_order": {"agree": 3, "disagree": 0}, "mean_difference": 0.777, "mean_absolute_difference_as_percent_of_the_mean_size": 8.0, "mean_absolute_difference_in_changes_between_members_as_percent_of_their_mean_size": 42.9}, "B2GP-PLYP-D3(BJ) against ωB97M-V": {"on_each_member's_sign": {"agree": 3, "disagree": 0}, "on_each_pair's_order": {"agree": 3, "disagree": 0}, "mean_difference": 0.677, "mean_absolute_difference_as_percent_of_the_mean_size": 7.0, "mean_absolute_difference_in_changes_between_members_as_percent_of_their_mean_size": 24.2}, "CCSD(T) against ωB97M-V": {"on_each_member's_sign": {"agree": 3, "disagree": 0}, "on_each_pair's_order": {"agree": 3, "disagree": 0}, "mean_difference": 0.32, "mean_absolute_difference_as_percent_of_the_mean_size": 3.3, "mean_absolute_difference_in_changes_between_members_as_percent_of_their_mean_size": 22.0}}}, {"quantity": "the threshold at 0 K of dissociative attachment, with the electron on what remains, in eV", "methods_and_checks": ["A threshold is the least energy that an electron has to bring for the parts at rest, with no barrier or resonance calculated, and a negative one means that the step gives out energy. Single points in PySCF, in a triple-zeta basis with diffuse functions (quadruple zeta for CCSD(T)), on ωB97X-D3(BJ) structures, with a shared spin–orbit shift and, unless the value is vertical, zero-point energy. A member may never have been made. Each ion has the lowest form that any start reached. Other isomers weren't searched for, and may lie lower. Thresholds of attachment aren't checked against measurements."], "members": [{"member": "e⁻ + CoBr(CO) → CoBr⁻ + CO", "note": "The methods disagree on the spin of CoBr⁻: the doublet is lower in B2GP-PLYP-D3(BJ), by up to 0.02 eV. The relaxed CoBr⁻ is taken as the quartet in every method.", "ωB97M-V": 0.15, "PBE0-D3(BJ)": 0.42, "r²SCAN-D4": 0.67, "B2GP-PLYP-D3(BJ)": 0.91, "CCSD(T)": 0.38}, {"member": "e⁻ + CoBr(CO)2 → CoBr(CO)⁻ + CO", "note": "In ωB97M-V, CoBr(CO)⁻ is a mixture of spins (⟨S²⟩ is 0.94, against 0.75 for a pure doublet), and no energy is corrected for that.", "ωB97M-V": -0.82, "PBE0-D3(BJ)": -0.68, "r²SCAN-D4": -0.74, "B2GP-PLYP-D3(BJ)": -0.35, "CCSD(T)": -1.05}, {"member": "e⁻ + CoBr(CO)3 → CoBr(CO)2⁻ + CO", "note": "The methods disagree on the spin of CoBr(CO)3: the singlet is lower in B2GP-PLYP-D3(BJ), by up to 0.13 eV. The relaxed CoBr(CO)3 is taken as the triplet in every method. In ωB97M-V, CoBr(CO)2⁻ is a mixture of spins (⟨S²⟩ is 1.01, against 0.75 for a pure doublet), and no energy is corrected for that.", "ωB97M-V": -0.75, "PBE0-D3(BJ)": -0.79, "r²SCAN-D4": -0.99, "B2GP-PLYP-D3(BJ)": -0.37, "CCSD(T)": -1.01}], "agreement": {"margin": 0.05, "all methods": {"on_each_member's_sign": {"agree": 3, "disagree": 0}, "on_each_pair's_order": {"agree": 2, "disagree": 1}}, "PBE0-D3(BJ) against ωB97M-V": {"on_each_member's_sign": {"agree": 3, "disagree": 0}, "on_each_pair's_order": {"agree": 2, "disagree": 1}, "mean_difference": 0.123, "mean_absolute_difference_as_percent_of_the_mean_size": 26.2, "mean_absolute_difference_in_changes_between_members_as_percent_of_their_mean_size": 32.0}, "r²SCAN-D4 against ωB97M-V": {"on_each_member's_sign": {"agree": 3, "disagree": 0}, "on_each_pair's_order": {"agree": 2, "disagree": 1}, "mean_difference": 0.12, "mean_absolute_difference_as_percent_of_the_mean_size": 48.8, "mean_absolute_difference_in_changes_between_members_as_percent_of_their_mean_size": 78.4}, "B2GP-PLYP-D3(BJ) against ωB97M-V": {"on_each_member's_sign": {"agree": 3, "disagree": 0}, "on_each_pair's_order": {"agree": 2, "disagree": 0, "too_close_to_tell": 1}, "mean_difference": 0.537, "mean_absolute_difference_as_percent_of_the_mean_size": 93.6, "mean_absolute_difference_in_changes_between_members_as_percent_of_their_mean_size": 39.2}, "CCSD(T) against ωB97M-V": {"on_each_member's_sign": {"agree": 3, "disagree": 0}, "on_each_pair's_order": {"agree": 2, "disagree": 0, "too_close_to_tell": 1}, "mean_difference": -0.0867, "mean_absolute_difference_as_percent_of_the_mean_size": 41.9, "mean_absolute_difference_in_changes_between_members_as_percent_of_their_mean_size": 50.5}}}]}